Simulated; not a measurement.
{"kind": "a ferroelectric domain wall in a random alloy", "material": "LiNb₀.₂₅₀Ta₀.₇₅₀O₃", "phase": "the lithium niobate structure (R3c, on hexagonal axes), whose non-polar parent is R-3c", "condition": "on its own relaxed lattice", "wall": "180° wall on (11-20), the Y wall", "method": "Plane-wave PAW DFT at 0 K, with no applied field and no zero-point energy, in the DFT code, whose builds are named with the runs below. The main method is r²SCAN+rVV10, on whose forces the structures were relaxed. The periodic cell has 220 sites and two walls, and is 28 Å long. It holds one random arrangement (number 1), with the guests spread evenly over the planes, and its lattice is the single domain's, relaxed in the host's shape. The wall's energy is the mean of four walls, from two cells in which the domains have changed places, so that the alloy's local preference for either domain cancels. One wall was then put at four places, 2.6 Å apart, which climbing elastic bands join. The learned potential PET-MAD proposed starts and steps. It relaxed 6 shaken copies of each single domain, 11 of each place of the wall and several starting paths for each band, and DFT tried the lowest. A copy of a single domain in which a row had reversed wasn't counted, though in a rich alloy one can be lower. The values in r²SCAN, PBEsol, LDA and HSE06 are single points on the main method's structures, stretched as each one's lattice of the pure host is, which tend to agree better than separate relaxations would. In a rich alloy the pure host's stretch leaves the other methods under stress. The DFT code's energies are on a shifted 2×2×1 k-mesh, at a cutoff of 540 eV (510 in HSE06). Its search for lower electronic states was on for each of those points, which were closed shells, without spin.", "numerical_checks": "One arrangement in a small cell is only a sample. Along one series of AlScN the wall's energy strayed from a smooth trend by up to about 20%. Barriers hold only for the cell that is named, since in AlN eight lone defects' effects on one changed by 100% of their mean size, on average, in a cell of twice the area.", "series": ["The 180° wall on (11-20), the Y wall, in LiNbO₃ alloyed with Ta, in arrangement 1, changing the share of its Nb that is replaced", "The 180° wall on (11-20), the Y wall, in LiNbO₃ with about 75% of its Nb replaced, in arrangement 1, changing the guests"], "lab_check": "No measured barrier or binding energy was found, nor any directly measured wall energy, so those are unchecked. The main method met all three marks on walls' structure, which were set beforehand. Across LiNbO₃'s Y wall Nb's shift changes by 55.5 pm, against an imaged 55 (1% more), and goes from −90% to +90% in 4.8 Å, against 2.6 to 5.2 (arXiv:1807.06525). The Y wall is 11% lower than the X wall, and is the one that real domains favour (as quoted in arXiv:1611.02059).", "wall_energy_mJ_per_m2": {"r²SCAN+rVV10": 105, "r²SCAN": 103, "PBEsol": 86, "LDA": 78, "HSE06": 99}, "mean_barrier_of_the_three_steps_in_both_directions_mJ_per_m2": {"r²SCAN+rVV10": 29, "r²SCAN": 26, "PBEsol": 24, "LDA": 27, "HSE06": 23}, "agreement": "The methods agree on the sign of the wall's energy, and span 26% of the largest value. The methods agree on the sign of the mean barrier to one step of the wall, and span 21% of the largest value.", "frame": "The wall lies in the xy plane, with the domain A above it and B below, and a step moves it upwards, so that B grows. From the non-polar parent, A's cations are shifted against its anions towards +x, and B's towards −x, and at a 90° wall both towards +z as well. A row is a line of atoms along x.", "steps": [{"band": 1, "cations_in_the_rows_that_reverse": {"Li": 4, "Ta": 3, "Nb": 1}, "barrier_upwards_and_downwards_eV": {"r²SCAN+rVV10": [0.149, 0.144], "r²SCAN": [0.137, 0.131], "PBEsol": [0.123, 0.118], "LDA": [0.138, 0.135], "HSE06": [0.122, 0.116]}}, {"band": 2, "cations_in_the_rows_that_reverse": {"Li": 4, "Ta": 3, "Nb": 1}, "barrier_upwards_and_downwards_eV": {"r²SCAN+rVV10": [0.158, 0.153], "r²SCAN": [0.146, 0.14], "PBEsol": [0.132, 0.128], "LDA": [0.147, 0.145], "HSE06": [0.133, 0.126]}}, {"band": 3, "cations_in_the_rows_that_reverse": {"Li": 4, "Nb": 1, "Ta": 3}, "barrier_upwards_and_downwards_eV": {"r²SCAN+rVV10": [0.137, 0.137], "r²SCAN": [0.125, 0.125], "PBEsol": [0.112, 0.112], "LDA": [0.128, 0.127], "HSE06": [0.109, 0.108]}}], "in_r²SCAN+rVV10": {"lattice_Å": {"a": 5.116, "c": 13.782}, "shift_between_the_domains_as_a_share_of_the_pure_host's": 0.857, "wall's_area_in_the_cell_Å2": 81.4, "pure_host's_wall_energy_mJ_per_m2": 174, "bonds_and_charges": {"about": "An ion's neighbours are the counter-ions within 1.27 times the mean of its three shortest bonds.", "in_a_single_domain": {"O": {"least_and_most_Bader_charge": [-1.32, -1.25]}, "Li": {"ions_by_number_of_neighbours": {"6": 44}, "shortest_mean_longest_bond_Å": [2.003, 2.14, 2.288], "least_and_most_Bader_charge": [0.9, 0.9]}, "Ta": {"ions_by_number_of_neighbours": {"6": 33}, "shortest_mean_longest_bond_Å": [1.887, 1.991, 2.097], "least_and_most_Bader_charge": [3.03, 3.04]}, "Nb": {"ions_by_number_of_neighbours": {"6": 11}, "shortest_mean_longest_bond_Å": [1.871, 1.996, 2.128], "least_and_most_Bader_charge": [2.89, 2.9]}}, "within_2.9_Å_of_the_walls": {"O": {"least_and_most_Bader_charge": [-1.36, -1.23]}, "Li": {"ions_by_number_of_neighbours": {"6": 16}, "shortest_mean_longest_bond_Å": [1.985, 2.157, 2.436], "least_and_most_Bader_charge": [0.9, 0.9]}, "Ta": {"ions_by_number_of_neighbours": {"6": 12}, "shortest_mean_longest_bond_Å": [1.919, 1.984, 2.058], "least_and_most_Bader_charge": [3.05, 3.06]}, "Nb": {"ions_by_number_of_neighbours": {"6": 4}, "shortest_mean_longest_bond_Å": [1.899, 1.987, 2.075], "least_and_most_Bader_charge": [2.91, 2.92]}}}}, "gap_on_the_k-mesh,_which_misses_Γ,_in_a_single_domain_and_with_the_walls_eV": {"r²SCAN+rVV10": [4.19, 3.84], "HSE06": [5.22, 4.85]}, "structure_in_r²SCAN+rVV10": {"about": "The atoms within 2.9 Å of the plane where the domains were joined, in Å.", "cell": [[9.188, 2.954, 0.0], [-9.188, 5.908, 0.0], [4.597, 1.475, 28.141]], "atoms": ["O -1.245 5.678 -2.832", "O 3.348 2.720 -2.830", "O -3.550 7.173 -2.271", "O 1.026 7.525 -2.214", "O 1.049 4.218 -2.266", "O 5.623 4.567 -2.220", "O -3.552 4.326 -1.940", "O 1.031 1.367 -1.941", "Li -6.493 5.867 -1.312", "Li 0.418 5.854 -1.318", "Ta -0.258 -0.065 -1.279", "Ta -2.566 5.839 -1.279", "Li -1.942 2.914 -1.299", "Li 5.012 2.912 -1.311", "Nb -4.876 2.901 -1.257", "Ta 2.032 2.884 -1.296", "O -1.268 7.283 -0.645", "O 3.328 4.329 -0.642", "O -1.357 4.549 -0.306", "O -5.963 4.216 -0.339", "O 3.230 1.590 -0.303", "O -1.359 1.255 -0.352", "O -8.239 5.658 0.308", "O -3.636 5.999 0.338", "O -3.641 2.705 0.295", "O 0.961 3.047 0.333", "O 0.865 5.879 0.640", "O 5.446 2.926 0.640", "Li -0.822 7.293 1.307", "Li -3.094 4.330 1.305", "Ta 4.452 1.402 1.270", "Ta 2.154 7.316 1.285", "Li 3.816 4.340 1.308", "Li 1.505 1.388 1.294", "Ta -0.135 4.350 1.265", "Nb 6.781 4.347 1.274", "O -6.033 5.881 1.935", "O -1.432 2.924 1.929", "O 3.155 5.991 2.267", "O -1.423 5.629 2.214", "O 7.737 3.032 2.255", "O 3.167 2.678 2.218", "O 0.848 7.477 2.835", "O 5.441 4.526 2.832"]}, "run_times": ["r²SCAN+rVV10 relaxation of the unit cell, with starts or steps proposed by the learned potential PET-MAD, and its Berry phases (10 atoms): 77 s on 8 vCPUs (AMD EPYC).", "r²SCAN+rVV10 relaxations and elastic bands of a clean wall in the DFT code, with starts or steps proposed by the learned potential PET-MAD (110 atoms): 1,343 s on 8 vCPUs (AMD EPYC).", "r²SCAN+rVV10 single points, with a search for lower electronic states, 2 runs (110 to 220 atoms): 279 to 2,155 s each on 16 vCPUs (AMD EPYC).", "r²SCAN+rVV10 relaxations of the alloy's two single domains, in the DFT code, with starts or steps proposed by the learned potential PET-MAD (220 atoms): 472 s on 16 vCPUs (AMD EPYC).", "r²SCAN+rVV10 relaxations of the alloy with the wall at one place, in the DFT code, with starts or steps proposed by the learned potential PET-MAD, 5 runs (220 atoms): 528 to 1,468 s each on 16 vCPUs (AMD EPYC, Intel Xeon).", "r²SCAN+rVV10 elastic bands of one step of the wall, in the DFT code, with starts or steps proposed by the learned potential PET-MAD, 3 runs (220 atoms): 1,640 to 2,331 s each on 16 vCPUs (AMD EPYC, Intel Xeon).", "r²SCAN relaxation of the unit cell, with starts or steps proposed by the learned potential PET-MAD, and its Berry phases (10 atoms): 94 s on 8 vCPUs (AMD EPYC).", "r²SCAN single points, with a search for lower electronic states (220 atoms): 2,030 s on 16 vCPUs (AMD EPYC).", "PBEsol relaxation of the unit cell, with starts or steps proposed by the learned potential PET-MAD, and its Berry phases (10 atoms): 50 s on 8 vCPUs (AMD EPYC).", "PBEsol single points, with a search for lower electronic states (220 atoms): 629 s on 16 vCPUs (AMD EPYC).", "LDA relaxation of the unit cell, with starts or steps proposed by the learned potential PET-MAD, and its Berry phases (10 atoms): 43 s on 8 vCPUs (AMD EPYC).", "LDA single points, with a search for lower electronic states (220 atoms): 937 s on 16 vCPUs (AMD EPYC 9755).", "HSE06 relaxation of the unit cell, with starts or steps proposed by the learned potential PET-MAD (10 atoms): 138 s on 8 vCPUs (AMD EPYC).", "HSE06 single points, with a search for lower electronic states (220 atoms): 227 s on one H100."]}